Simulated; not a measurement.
{"formula": "La8SnBi5", "space_group": "I-4", "property": "surface energy and work function", "of": {"face": "(0 0 1)", "terminations": ["2 La, with 2 Bi at 0.69 Å beneath it as cut", "Sn, with 2 La at 0.53 Å beneath it as cut"]}, "method": {"name": "r²SCAN+rVV10 on a slab", "program": "dft", "known_error": "In our r²SCAN tests on four faces of Fe and Ni, work functions were 0.25 to 1.0 eV too low, and Fe's mean surface energy matched measurement; other magnets' are untested."}, "notes": ["The slab was started in the crystal's magnetic order, and no other was tried at the face.", "The surface stress is rough: in our test on one face of a metal, it went from 0.8 to 1.9 N/m with the mesh and the thickness.", "The cut breaks 12.4 La–Bi (3.30 to 3.57 Å), 4.1 La–La (3.75 Å) and 4.1 La–Sn (3.22 to 3.52 Å) bonds per nm², for the two new faces together.", "The slab's two sides differ, so its energy and stress are their means, and any pair of numbers is in the order of the terminations.", "The slab is bare and stoichiometric. A learned potential (PET-OMat) chose its cut and starting positions, from which r²SCAN+rVV10 relaxed it, with its middle held. A reconstruction may have been missed, and no other thickness was tried.", "The values leave out spin–orbit coupling."], "caution": "The crystal's structure or ground state is in some doubt; see the notes after the results.", "values": {"mean_surface_energy_J_per_m2": 0.97, "work_function_eV": [2.74, 3.39], "mean_tensile_surface_stress_averaged_over_directions_N_per_m": 0.3, "outer_atoms_move_out_from_slab_middle_A": [{"La": -0.22}, {"Sn": -0.27}]}, "structure": {"cell": {"a": 9.84, "c": 9.865}, "sites": [["La", "8g", 0.0693, 0.178, 0.3015], ["La", "8g", 0.0704, 0.3155, 0.9465], ["Sn", "2a", 0, 0, 0], ["Bi", "2c", 0, 0.5, 0.25], ["Bi", "8g", 0.1234, 0.2509, 0.6237]], "relaxed_in": "r²SCAN+rVV10", "starting_structure": "a calculated one from the Alexandria database", "slab": {"atoms": 42, "thickness_A": 14.8, "surface_cell": {"a": 9.84, "b": 9.84, "gamma": 90.0}}}, "ground_state": {"method": "r²SCAN+rVV10", "program": "dft", "energy_above_hull_meV_per_atom": 11, "magnetic_order": "ferromagnetic"}, "notes_on_the_results": {"notes": ["Another cut of this face gives 0.98 J/m², as the mean of its two sides.", "The remaining notes are on the crystal's structure and ground state.", "DFT often gives a metal weak moments that the real one lacks, so this one's may not be real."]}, "run_times": {"this_property": ["The learned potential PET-OMat, first guess at the structure, which DFT may not use (14 atoms): 9 s on 4 vCPUs (Intel Xeon).", "The learned potential PET-OMat, screening and relaxations of candidate slabs, 4 runs (at most 96 atoms): from 50 s (1 face) to 3.3 min (12 faces) on 16 vCPUs (AMD EPYC), summing to 6.2 min.", "r²SCAN+rVV10 relaxation in a fixed cell, 4 runs (spin-polarised, cell with vacuum): from 6.2 min (42 atoms, 16 k-points, 5 steps) to 19 min (28 atoms, 25 k-points, 6 steps) on 16 vCPUs, summing to 39 min.", "r²SCAN+rVV10 relaxation in a fixed cell, 2 runs (spin-polarised, cell with vacuum): 14 min (56 atoms, 15 k-points, 5 steps) and 23 min (84 atoms, 8 k-points, 4 steps) on 32 vCPUs (Intel Xeon).", "r²SCAN+rVV10 single point, 7 runs (spin-polarised): from 3.8 min (14 atoms, 490 k-points) to 14 min (28 atoms, 49 k-points, cell with vacuum) on 16 vCPUs, summing to 55 min.", "r²SCAN+rVV10 single point, 4 runs (spin-polarised): from 8.9 min (28 atoms, 252 k-points) to 22 min (84 atoms, 18 k-points, cell with vacuum) on 32 vCPUs (Intel Xeon), summing to 65 min.", "Together these used 81 vCPU-hours.", "These runs were for 6 cuts of its faces together."]}}